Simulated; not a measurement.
{"formula": "Y4ScS4", "space_group": "I4/m", "property": "orbital make-up of the electronic states", "method": {"name": "r²SCAN, with Löwdin's projections of the states", "program": "our DFT code", "known_error": "In our tests on 61 crystals, our DFT code and VASP agreed within 0.05 eV on a centre and 1 point on a share nine times in ten, but another choice of orbitals often changes a share by 10 to 60% of itself, and typically moves a centre by 0.1 eV, or by 0.3 for an early metal's d and 0.7 for a metal's p."}, "notes": ["Our DFT code projects the states on free atoms' orbitals, made orthogonal by Löwdin's method, and our own script averages over energy, so counts and shares are approximate.", "A shell's centre is the mean energy of the middle 80% of its filled states, over all its element's atoms, and its marks are the means around their 10% and 90% points. Its count includes its share of the bonds, so a formally empty shell has one too.", "Energies are from the Fermi level, and states are counted down to −17 eV. A shell may have gaps between its marks, so its centre is a mean and needn't be a level. Weight in a distant band can pull a mark far out, and the centre too.", "Densities of states are of both spins, and are converged to about 5%, except beside narrow peaks and in dips. Those at the Fermi level are averaged over about 0.1 eV, so beside a steep edge they take in its tail.", "The rest of the states lies in shells that aren't named, such as most elements' outer s, or in no orbital, as between the atoms. Most metals' empty p shells aren't projected on, so their neighbours' counts and shares take in part of that weight.", "The d shells of Y and Sc are wide enough to take in part of the neighbours' states, so their weight in the filled states and at the Fermi level can be too high."], "values": {"filled_shells": {"Y 4d": {"electrons_per_atom": 2.2, "centre_eV": null, "lower_mark_eV": null, "upper_mark_eV": -0.3}, "Sc 3d": {"electrons_per_atom": 1.9, "centre_eV": -2.17, "lower_mark_eV": -7.5, "upper_mark_eV": -0.1}, "S 3p": {"electrons_per_atom": 4.6, "centre_eV": -5.44, "lower_mark_eV": -6.5, "upper_mark_eV": -4.6}}, "states_at_the_fermi_level_per_eV_per_atom": 0.63, "mean_states_per_eV_per_atom_in_ranges_from_the_fermi_level": {"−1.5 to 0 eV": 0.48, "−0.3 to 0 eV": 0.58, "0 to 0.3 eV": 0.59, "0 to 1.5 eV": 0.62}, "shares_at_the_fermi_level_percent": {"Y 4d": 58, "Sc 3d": 27, "S 3p": 5, "the rest": 10}, "states_at_the_fermi_level_per_eV_per_atom_of_its_element": {"Y 4d": 0.82, "Sc 3d": 1.53, "S 3p": 0.076}}, "structure": {"cell": {"a": 8.514, "c": 5.487}, "sites": [["Y", "8h", 0.2016, 0.4015, 0], ["Sc", "2a", 0, 0, 0], ["S", "8h", 0.0953, 0.7072, 0]], "relaxed_in": "r²SCAN", "starting_structure": "a calculated one from the Alexandria database"}, "ground_state": {"method": "r²SCAN", "program": "our DFT code", "energy_above_hull_meV_per_atom": 48, "magnetic_order": "none"}, "notes_on_the_results": {"notes": ["Part of Y 4d lies far down, among the s bands, which pull its lower mark down to −10.6 eV, and can pull its centre too, which comes out at −3.40 eV, so neither is given as a value.", "Within 1.5 eV of the Fermi level the density of states, per eV and atom and averaged over about 0.1 eV, is highest (0.99) at the upper end of that range. Within 1.5 eV of the Fermi level it is lowest (0.27) at −1.00 eV."]}, "run_times": {"this_property": ["Our DFT code, r²SCAN single point with density of states (9 atoms, 8×8×8 k-mesh, 14×14×14 k-mesh for the density of states): 26 s on 16 vCPUs (AMD EPYC)."]}}